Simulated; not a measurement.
{"formula": "Na3AlF6", "space_group": "Immm", "property": "Seebeck coefficient against doping and temperature", "of": {"carriers": "holes"}, "method": {"name": "Boltzmann equation at a constant relaxation time, on HSE06's bands with spin–orbit coupling, as our own script fitted them to its levels and r²SCAN's", "program": "The DFT code and BoltzTraP2 26.3.1", "known_error": "In our only tests with gaps over 1 eV in r²SCAN, on three oxides and TiCoSb, whose gaps reach 2.2 eV, it fell short of all 14 measured coefficients, typically by a third."}, "notes": ["BoltzTraP2 interpolated the bands from 170 k-points that symmetry leaves distinct, and misses further points near the edges by about 1 meV.", "Each mass is that of one parabolic band with as many holes and the same conductivity or Seebeck coefficient.", "The values without an axis are for grains of all orientations side by side.", "While one sign of carrier conducts, the coefficient depends on how the relaxation time changes with energy, and not on its length. The second set of values has scattering in proportion to the density of states, which in doped crystals missed measurements by more, nearly always falling short, and sometimes had the wrong sign.", "Doping only moves the Fermi level in the static crystal's bands, which is crude at 10²¹ per cm³. Phonon drag and polarons are left out, and whether the crystal can be so doped or so heated isn't calculated.", "The remaining notes are on the crystal's structure and ground state.", "A real form can lie above another if it is made at high pressure or temperature. DFT can also misrank two forms, as r²SCAN puts rutile above anatase, and hcp Co above bcc.", "The gap of a halide in r²SCAN is typically 25 to 35% too narrow, by our tests."], "caution": "Some of these results are doubtful; see the notes after them.", "values": {"net_doping_per_cm3": [1e+18, 1e+19, 1e+20, 1e+21], "seebeck_coefficient_microvolt_per_K": {"300 K": [816, 618, 420, 224], "600 K": [870, 672, 474, 275], "900 K": [898, 699, 501, 302]}, "seebeck_coefficient_with_scattering_by_density_of_states_microvolt_per_K": {"300 K": [762, 564, 369, 190], "600 K": [845, 647, 449, 253], "900 K": [884, 685, 487, 290]}, "seebeck_coefficient_by_axis_microvolt_per_K": {"a": {"300 K": [835, 637, 439, 240], "600 K": [882, 683, 485, 285], "900 K": [906, 707, 509, 310]}, "b": {"300 K": [819, 621, 423, 226], "600 K": [868, 669, 471, 272], "900 K": [895, 697, 499, 300]}, "c": {"300 K": [801, 603, 405, 211], "600 K": [862, 664, 465, 267], "900 K": [892, 694, 495, 297]}}, "conductivity_over_relaxation_time_1e18_per_ohm_m_s": {"300 K": [0.006, 0.06, 0.6, 5.9], "600 K": [0.005, 0.05, 0.5, 4.9], "900 K": [0.0041, 0.041, 0.41, 4.0]}, "conductivity_over_relaxation_time_by_axis_1e18_per_ohm_m_s": {"a": {"300 K": [0.0056, 0.056, 0.56, 5.8], "600 K": [0.0053, 0.053, 0.53, 5.2], "900 K": [0.0045, 0.045, 0.45, 4.5]}, "b": {"300 K": [0.0046, 0.046, 0.46, 4.6], "600 K": [0.0039, 0.039, 0.38, 3.8], "900 K": [0.0031, 0.031, 0.31, 3.0]}, "c": {"300 K": [0.0077, 0.077, 0.77, 7.3], "600 K": [0.0059, 0.059, 0.59, 5.7], "900 K": [0.0047, 0.047, 0.47, 4.6]}}, "fermi_level_below_the_valence_band_top_eV": {"300 K": [-0.18, -0.12, -0.06, 0.01], "600 K": [-0.41, -0.29, -0.17, -0.05], "900 K": [-0.66, -0.48, -0.31, -0.12]}, "conductivity_mass_in_electron_masses": {"300 K": [4.7, 4.7, 4.7, 4.8], "600 K": [5.6, 5.6, 5.6, 5.8], "900 K": [6.8, 6.8, 6.9, 7.0]}, "seebeck_mass_in_electron_masses": {"300 K": [12, 12, 12, 12], "600 K": [9.3, 9.3, 9.2, 9.0], "900 K": [7.6, 7.6, 7.6, 7.4]}, "highest_power_factor_over_relaxation_time_1e10_W_per_m_K2_s": {"300 K": 30, "600 K": 37, "900 K": 37}, "doping_at_that_power_factor_per_cm3": {"300 K": 1e+21, "600 K": 1e+21, "900 K": 1e+21}, "seebeck_coefficient_at_that_power_factor_microvolt_per_K": {"300 K": 224, "600 K": 275, "900 K": 302}, "gap_of_these_bands_eV": 8.31}, "structure": {"cell": {"a": 5.445, "b": 5.711, "c": 7.905}, "sites": [["Na", "2a", 0, 0, 0], ["Na", "4j", 0.5, 0, 0.281], ["Al", "2c", 0.5, 0.5, 0], ["F", "4i", 0, 0, 0.2726], ["F", "8n", 0.2633, 0.281, 0]], "relaxed_in": "r²SCAN", "starting_structure": "a calculated one from the Materials Project"}, "ground_state": {"method": "r²SCAN", "program": "dft", "energy_above_hull_meV_per_atom": 68, "magnetic_order": "none"}, "notes_on_the_results": {"notes": ["The bands are r²SCAN's, corrected by a fit to HSE06's own levels at 53 k-points. Near the edges the fit misses a point that is left out of it by about 1 meV, on average.", "The bands have a gap of 8.31 eV, against a gap of 7.02 eV in r²SCAN with spin–orbit coupling.", "Within 0.3 eV of their top, the valence bands have maxima at Γ (one valley), at Γ (one valley, 0.02 eV lower) and at Γ (one valley, 0.05 eV lower).", "The highest power factor is sought among the dopings of 10¹⁷ to 10²¹ per cm³ that give the coefficient the carriers' own sign, and leave the Fermi level within 0.5 eV of the gap. At 300, 600 and 900 K it is still rising at one of those limits.", "The remaining notes are on the crystal's structure and ground state.", "The crystal lies 68 meV per atom above another structure of this formula, a measured one (COD 9012281) in space group P2_1/c."]}, "run_times": {"this_property": ["r²SCAN+SOC single point with band energies, 4 runs (10 atoms, 72 k-points): from 7 s (bands at 25 k-points) to 10 s (bands at 58 k-points) on 16 vCPUs (Intel Xeon), summing to 33 s.", "r²SCAN+SOC single point with band energies (10 atoms, 72 k-points, bands at 13 k-points): 12 s on 4 vCPUs (Intel Xeon).", "Gaussian-process model of a hybrid's correction to the bands, 3 runs: 2 to 5 s each on 4 vCPUs (Intel Xeon), summing to 10 s.", "HSE06+SOC single point with band energies, 2 runs (10 atoms, 48 k-points, light settings): 51 s (bands at 18 k-points) and 76 s (bands at 22 k-points) on 16 vCPUs (Intel Xeon).", "BoltzTraP2, band interpolation and Boltzmann transport (10 atoms, 10 bands, 170 irreducible k-points): 13 s on 4 vCPUs (Intel Xeon).", "BoltzTraP2, band interpolation and search for valleys (10 atoms, 10 bands, 170 irreducible k-points): 6 s on 4 vCPUs (Intel Xeon).", "Together these used 45 vCPU-minutes."]}}